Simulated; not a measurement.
{"formula": "ScZrNi2Sn2", "space_group": "R3m", "property": "relaxed structure and formation energy", "method": {"name": "r²SCAN", "program": "dft", "known_error": "On alloys and other crystals with few anions or none in our tests, it missed measured formation enthalpies by 0.05 eV per atom and volumes by 1.5% on average. Its competing phases and elements may have used any of our builds. Put on one zero, their energies agreed within 0.13 meV per atom in nine of ten, but about one magnetic run in fifty ended in another state."}, "notes": ["A learned potential took the relaxation's first steps, and DFT finished it. No distortion of lower symmetry was looked for, except any that an order of spins or orbitals brings, so the crystal may be unstable against one.", "The values with spin–orbit coupling rest on a further run, with no atom moved. All the others leave it out.", "The hull is built from a list of measured and predicted phases of these elements, in the same method. Most of those were relaxed by a learned potential and then loosely by DFT, which in a few left the potential's cell as it was.", "In our tests the cohesive energies of 22 transition metals missed by 0.4 eV per atom on average, and a compound carries its elements' errors in proportion.", "The states at the Fermi level are averaged over about 0.1 eV.", "A label such as Ni1 counts that element's sites, in the structure's order.", "Our list of phases has no other structure of this formula, so none was compared.", "The relaxed crystal is itself among the listed phases, one from the Materials Project.", "r²SCAN puts grey tin, the reference for Sn, about 0.1 eV per atom too far below white tin, the metal (against the real difference in Mehl et al., arXiv:2010.07168). So a metal's formation energy can be about 0.1 eV too high for each Sn atom, as our fit to measured intermetallics also finds, with a wide scatter. That changes its energy above the hull only where elemental Sn is a competing phase."], "structure": {"cell": {"a": 4.327, "c": 21.285}, "sites": [["Sc", "3a", 0, 0, 0], ["Zr", "3a", 0, 0, 0.4975], ["Ni", "3a", 0, 0, 0.125], ["Ni", "3a", 0, 0, 0.6221], ["Sn", "3a", 0, 0, 0.2492], ["Sn", "3a", 0, 0, 0.7481]], "relaxed_in": "r²SCAN", "before_relaxation": {"source": "a calculated one from the Materials Project", "space_group": "R3m", "cell": {"a": 4.361, "c": 21.404}, "sites": [["Sc", "3a", 0, 0, 0], ["Zr", "3a", 0, 0, 0.4986], ["Ni", "3a", 0, 0, 0.1251], ["Ni", "3a", 0, 0, 0.6236], ["Sn", "3a", 0, 0, 0.2497], ["Sn", "3a", 0, 0, 0.7492]]}}, "values": {"formation_energy_eV_per_atom": -0.691, "energy_above_hull_meV_per_atom": 9, "cohesive_energy_eV_per_atom": 4.95, "band_gap_eV": 0.0, "states_at_fermi_level_per_eV_per_atom": 0.59, "unenhanced_sommerfeld_coefficient_mJ_per_K2_per_mol_of_atoms": 1.38, "density_g_per_cm3": 7.09, "volume_Å3_per_atom": 19.17, "magnetic_order": "none", "formation_energy_with_spin_orbit_eV_per_atom": -0.692, "band_gap_with_spin_orbit_eV": 0.0, "states_at_fermi_level_with_spin_orbit_per_eV_per_atom": 0.59, "dimensions_of_bonding": 3, "is_polar": true, "nearest_neighbours_Å": {"Zr–Ni": 2.63, "Ni–Sn": 2.64, "Sc–Ni": 2.66}, "neighbours": {"Sc": "4 Ni (1 at 2.66 and 3 at 2.67 Å) and 6 Sn (3 at 3.04 and 3 at 3.07 Å)", "Zr": "4 Ni (3 at 2.63 and 1 at 2.65 Å) and 6 Sn (3 at 3.06 and 3 at 3.08 Å)", "Ni1": "3 Zr at 2.63 Å, 4 Sn (1 at 2.64 and 3 at 2.67 Å) and 1 Sc at 2.66 Å", "Ni2": "4 Sn (3 at 2.64 and 1 at 2.68 Å), 1 Zr at 2.65 Å and 3 Sc at 2.67 Å", "Sn1": "4 Ni at 2.64 Å, 3 Sc at 3.07 Å and 3 Zr at 3.08 Å", "Sn2": "4 Ni (3 at 2.67 and 1 at 2.68 Å), 3 Sc at 3.04 Å and 3 Zr at 3.06 Å"}, "lowest_mixture_of_other_formulas": [{"formula": "ScNiSn", "space_group": "Pnma", "share_of_atoms": 0.5, "formation_energy_eV_per_atom": -0.647, "structure_is_from": "the Materials Project"}, {"formula": "ZrNiSn", "space_group": "F-43m", "share_of_atoms": 0.5, "formation_energy_eV_per_atom": -0.754, "structure_is_from": "the Materials Project"}], "energy_above_that_mixture_meV_per_atom": 9}, "notes_on_the_results": {"notes": ["The formation energy is relative to hcp Sc (ferromagnetic in r²SCAN, unlike the real metal; the moments lower that metal by about 40 meV per Sc atom), ω-Zr (lower in r²SCAN than its usual form), ferromagnetic fcc Ni and grey Sn.", "No lower state came from starting with parallel or opposed spins."]}, "run_times": {"relaxation_and_ground_state": ["r²SCAN single point, 8 runs: from 5 s (6 atoms, 256 k-points, light settings) to 73 s (12 atoms, 128 k-points, spin-polarised, light settings) on 4 vCPUs, summing to 2.3 min.", "r²SCAN single point (12 atoms, 128 k-points, spin-polarised, light settings): 17 s on 16 vCPUs (Intel Xeon).", "r²SCAN relaxation (6 atoms, 392 k-points, 5 steps): 14 s on 4 vCPUs (AMD EPYC).", "r²SCAN single point with band energies (6 atoms, 500 k-points, bands at 213 k-points): 19 s on 4 vCPUs (AMD EPYC).", "r²SCAN single point with density of states (6 atoms, 196 k-points, 1,568-point k-mesh for the density of states): 13 s on 4 vCPUs (AMD EPYC).", "r²SCAN+SOC single point with density of states (6 atoms, 196 k-points, 1,568-point k-mesh for the density of states): 14 s on 16 vCPUs (AMD EPYC).", "Together these used 21 vCPU-minutes."]}}